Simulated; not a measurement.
{"material": "HfCo₂ on Si(001)", "family": "metallic compounds on silicon and germanium", "design": {"semiconductor": "Si", "face": "(001)", "contact": "HfCo2"}, "method": "Our DFT code. The contact is strained by up to 7% to fit the semiconductor's face, in up to eight orientations. For each, the learned potential PET-MAD searches where the two crystals end and how their outer atoms lie. Cells are ranked by its interface energy plus its energy for straining 1 nm of the contact. The lowest four, of those within 0.4 J/m² of the lowest, are relaxed in r²SCAN with PAW at 480 eV. Each alternates semiconductor and contact, with no vacuum and two interfaces, which are searched separately. Unless the face is polar, its barrier is the mean of the two. The electrostatic potential in the semiconductor's middle places the bulk's HSE06 band edges against r²SCAN's Fermi level, and the result is the mean over the cells. A cell's k-mesh is shifted to leave out the zone's centre and its other high-symmetry points, so that r²SCAN's narrow gap holds the Fermi level back less. VASP supplied the edges' small steps from the k-mesh to the true extrema, and the valence edge's rise by spin–orbit coupling.", "check_against_measurements": {"summary": "This method failed its comparison with measurements on such contacts. Against published barriers of 12 compound contacts on Si and Ge, half of them sputtered nitrides and most with one reading, it was 0.30 eV off (root mean square). The difference between two contacts was 0.36 eV off, which is worse than the 0.26 eV of predicting none, and had the right sign in only 7 of 18 pairs that differ by 0.2 eV or more. Three of the nitrides, including the worst miss, had an amorphous layer at the interface, which the calculation lacks, but it fails without them too. SiGe and interface energies are unchecked. So these values are this method's, and aren't known to be a real contact's.", "properties": {}}, "no_result": "1 of its 1 cells gave no result, as their electrons didn't reach self-consistency, their distances or energies were impossible, or their runs were lost.", "run_times": ["structure search with the learned potential PET-MAD (261 atoms): 1,176 s on 16 vCPUs (Intel Xeon).", "r²SCAN relaxation in our DFT code (261 atoms): 7,459 s on 60 vCPUs (AMD EPYC).", "a step, with no result as it stopped with an error, 2 runs: 9 to 10 s each on 60 vCPUs (AMD EPYC)."]}